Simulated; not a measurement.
{"series": "dissociative adsorption, as the face changes (reaction: SiF₄(g) → SiF₃* + F*; crystal: Ge; cover of the other sites: H)", "what_changes": "the face", "about": "These values are gathered from the members' own records, and the series may have further members that aren't given here. A pair of members is compared in the methods that have both. The methods disagree on it if two put it in opposite orders, each by more than any stated margin, and it's otherwise too close to tell if one is within that margin. Signs are counted likewise. A percentage is null where the mean size is within the margin. Agreement between methods doesn't show that they're right.", "quantities": [{"quantity": "the barrier from the lowest earlier minimum on the surface to the saddle, in eV", "methods_and_checks": ["Plane-wave PAW DFT on slabs in the DFT code, with no zero-point terms. A learned potential proposed the structures, r²SCAN+rVV10 converged them, and any other method is a single point on those. This sort of step missed our check against measurements. Against 3 measured activation energies of hydrides' and HCl's sticking on Si(001) and Ge(001), with zero-point terms added and the lowest of our mechanisms for each, r²SCAN+rVV10 was off by 0.33 eV on average (98% of their mean size), and too low in each. On the same structures the error was 0.26 eV (77%) in HSE06-D3(BJ), 0.21 eV (62%) in rev-vdW-DF2, 0.19 eV (57%) in RPBE. An apparent activation energy of sticking is only a rough measure of the saddle's energy from the gas. RPBE has no dispersion term, so can put a state that dispersion binds, as it does a large adsorbed molecule, far too high. The methods' agreement is therefore also counted without it. A value “on a cluster” is a hybrid's on the slab, corrected to the named method on a cluster that is cut from it, and so isn't independent of that hybrid's."], "members": [{"member": "(001)-2×1, at the two atoms of one dimer (bare Ge and bare Ge)", "r²SCAN+rVV10": 0.64, "HSE06-D3(BJ)": 0.69, "rev-vdW-DF2": 0.72, "RPBE": 0.71, "ωB97M-V on a cluster": 0.64}, {"member": "(110), at two bonded surface atoms (bare Ge and bare Ge)", "note": "Its own record lists a doubt.", "r²SCAN+rVV10": 0.78, "HSE06-D3(BJ)": 0.8, "rev-vdW-DF2": 0.87, "RPBE": 1.02, "ωB97M-V on a cluster": 0.78}], "agreement": {"margin": 0.03, "all methods but RPBE and ωB97M-V on a cluster": {"on_each_member's_sign": {"agree": 2, "disagree": 0}, "on_each_pair's_order": {"agree": 1, "disagree": 0}}, "all methods": {"on_each_member's_sign": {"agree": 2, "disagree": 0}, "on_each_pair's_order": {"agree": 1, "disagree": 0}}, "HSE06-D3(BJ) against r²SCAN+rVV10": {"on_each_member's_sign": {"agree": 2, "disagree": 0}, "on_each_pair's_order": {"agree": 1, "disagree": 0}, "mean_difference": 0.035, "mean_absolute_difference_as_percent_of_the_mean_size": 4.9, "mean_absolute_difference_in_changes_between_members_as_percent_of_their_mean_size": 21.4}, "rev-vdW-DF2 against r²SCAN+rVV10": {"on_each_member's_sign": {"agree": 2, "disagree": 0}, "on_each_pair's_order": {"agree": 1, "disagree": 0}, "mean_difference": 0.085, "mean_absolute_difference_as_percent_of_the_mean_size": 12.0, "mean_absolute_difference_in_changes_between_members_as_percent_of_their_mean_size": 7.1}, "RPBE against r²SCAN+rVV10": {"on_each_member's_sign": {"agree": 2, "disagree": 0}, "on_each_pair's_order": {"agree": 1, "disagree": 0}, "mean_difference": 0.155, "mean_absolute_difference_as_percent_of_the_mean_size": 21.8, "mean_absolute_difference_in_changes_between_members_as_percent_of_their_mean_size": 121.4}, "ωB97M-V on a cluster against r²SCAN+rVV10": {"on_each_member's_sign": {"agree": 2, "disagree": 0}, "on_each_pair's_order": {"agree": 1, "disagree": 0}, "mean_difference": 0.0, "mean_absolute_difference_as_percent_of_the_mean_size": 0.0, "mean_absolute_difference_in_changes_between_members_as_percent_of_their_mean_size": 0.0}}}, {"quantity": "the largest rise on the whole way from the reactants to the products, any desorption included, in eV", "methods_and_checks": ["Plane-wave PAW DFT on slabs in the DFT code, with no zero-point terms. A learned potential proposed the structures, r²SCAN+rVV10 converged them, and any other method is a single point on those. This sort of step missed our check against measurements. Against 3 measured activation energies of hydrides' and HCl's sticking on Si(001) and Ge(001), with zero-point terms added and the lowest of our mechanisms for each, r²SCAN+rVV10 was off by 0.33 eV on average (98% of their mean size), and too low in each. On the same structures the error was 0.26 eV (77%) in HSE06-D3(BJ), 0.21 eV (62%) in rev-vdW-DF2, 0.19 eV (57%) in RPBE. An apparent activation energy of sticking is only a rough measure of the saddle's energy from the gas. RPBE has no dispersion term, so can put a state that dispersion binds, as it does a large adsorbed molecule, far too high. The methods' agreement is therefore also counted without it. A value “on a cluster” is a hybrid's on the slab, corrected to the named method on a cluster that is cut from it, and so isn't independent of that hybrid's."], "members": [{"member": "(001)-2×1, at the two atoms of one dimer (bare Ge and bare Ge)", "r²SCAN+rVV10": 0.64, "HSE06-D3(BJ)": 0.69, "rev-vdW-DF2": 0.72, "RPBE": 0.95, "ωB97M-V on a cluster": 0.64}, {"member": "(110), at two bonded surface atoms (bare Ge and bare Ge)", "note": "Its own record lists a doubt.", "r²SCAN+rVV10": 0.78, "HSE06-D3(BJ)": 0.8, "rev-vdW-DF2": 0.87, "RPBE": 1.21, "ωB97M-V on a cluster": 0.78}], "agreement": {"margin": 0.03, "all methods but RPBE and ωB97M-V on a cluster": {"on_each_member's_sign": {"agree": 2, "disagree": 0}, "on_each_pair's_order": {"agree": 1, "disagree": 0}}, "all methods": {"on_each_member's_sign": {"agree": 2, "disagree": 0}, "on_each_pair's_order": {"agree": 1, "disagree": 0}}, "HSE06-D3(BJ) against r²SCAN+rVV10": {"on_each_member's_sign": {"agree": 2, "disagree": 0}, "on_each_pair's_order": {"agree": 1, "disagree": 0}, "mean_difference": 0.035, "mean_absolute_difference_as_percent_of_the_mean_size": 4.9, "mean_absolute_difference_in_changes_between_members_as_percent_of_their_mean_size": 21.4}, "rev-vdW-DF2 against r²SCAN+rVV10": {"on_each_member's_sign": {"agree": 2, "disagree": 0}, "on_each_pair's_order": {"agree": 1, "disagree": 0}, "mean_difference": 0.085, "mean_absolute_difference_as_percent_of_the_mean_size": 12.0, "mean_absolute_difference_in_changes_between_members_as_percent_of_their_mean_size": 7.1}, "RPBE against r²SCAN+rVV10": {"on_each_member's_sign": {"agree": 2, "disagree": 0}, "on_each_pair's_order": {"agree": 1, "disagree": 0}, "mean_difference": 0.37, "mean_absolute_difference_as_percent_of_the_mean_size": 52.1, "mean_absolute_difference_in_changes_between_members_as_percent_of_their_mean_size": 85.7}, "ωB97M-V on a cluster against r²SCAN+rVV10": {"on_each_member's_sign": {"agree": 2, "disagree": 0}, "on_each_pair's_order": {"agree": 1, "disagree": 0}, "mean_difference": 0.0, "mean_absolute_difference_as_percent_of_the_mean_size": 0.0, "mean_absolute_difference_in_changes_between_members_as_percent_of_their_mean_size": 0.0}}}, {"quantity": "the saddle's energy from the gas, in eV", "methods_and_checks": ["Plane-wave PAW DFT on slabs in the DFT code, with no zero-point terms. A learned potential proposed the structures, r²SCAN+rVV10 converged them, and any other method is a single point on those. This sort of step missed our check against measurements. Against 3 measured activation energies of hydrides' and HCl's sticking on Si(001) and Ge(001), with zero-point terms added and the lowest of our mechanisms for each, r²SCAN+rVV10 was off by 0.33 eV on average (98% of their mean size), and too low in each. On the same structures the error was 0.26 eV (77%) in HSE06-D3(BJ), 0.21 eV (62%) in rev-vdW-DF2, 0.19 eV (57%) in RPBE. An apparent activation energy of sticking is only a rough measure of the saddle's energy from the gas. RPBE has no dispersion term, so can put a state that dispersion binds, as it does a large adsorbed molecule, far too high. The methods' agreement is therefore also counted without it. A value “on a cluster” is a hybrid's on the slab, corrected to the named method on a cluster that is cut from it, and so isn't independent of that hybrid's."], "members": [{"member": "(001)-2×1, at the two atoms of one dimer (bare Ge and bare Ge)", "r²SCAN+rVV10": 0.34, "HSE06-D3(BJ)": 0.38, "rev-vdW-DF2": 0.51, "RPBE": 0.95, "ωB97M-V on a cluster": 0.33}, {"member": "(110), at two bonded surface atoms (bare Ge and bare Ge)", "note": "Its own record lists a doubt.", "r²SCAN+rVV10": 0.55, "HSE06-D3(BJ)": 0.52, "rev-vdW-DF2": 0.7, "RPBE": 1.21, "ωB97M-V on a cluster": 0.5}], "agreement": {"margin": 0.03, "all methods but RPBE and ωB97M-V on a cluster": {"on_each_member's_sign": {"agree": 2, "disagree": 0}, "on_each_pair's_order": {"agree": 1, "disagree": 0}}, "all methods": {"on_each_member's_sign": {"agree": 2, "disagree": 0}, "on_each_pair's_order": {"agree": 1, "disagree": 0}}, "HSE06-D3(BJ) against r²SCAN+rVV10": {"on_each_member's_sign": {"agree": 2, "disagree": 0}, "on_each_pair's_order": {"agree": 1, "disagree": 0}, "mean_difference": 0.005, "mean_absolute_difference_as_percent_of_the_mean_size": 7.9, "mean_absolute_difference_in_changes_between_members_as_percent_of_their_mean_size": 33.3}, "rev-vdW-DF2 against r²SCAN+rVV10": {"on_each_member's_sign": {"agree": 2, "disagree": 0}, "on_each_pair's_order": {"agree": 1, "disagree": 0}, "mean_difference": 0.16, "mean_absolute_difference_as_percent_of_the_mean_size": 36.0, "mean_absolute_difference_in_changes_between_members_as_percent_of_their_mean_size": 9.5}, "RPBE against r²SCAN+rVV10": {"on_each_member's_sign": {"agree": 2, "disagree": 0}, "on_each_pair's_order": {"agree": 1, "disagree": 0}, "mean_difference": 0.635, "mean_absolute_difference_as_percent_of_the_mean_size": 142.7, "mean_absolute_difference_in_changes_between_members_as_percent_of_their_mean_size": 23.8}, "ωB97M-V on a cluster against r²SCAN+rVV10": {"on_each_member's_sign": {"agree": 2, "disagree": 0}, "on_each_pair's_order": {"agree": 1, "disagree": 0}, "mean_difference": -0.03, "mean_absolute_difference_as_percent_of_the_mean_size": 6.7, "mean_absolute_difference_in_changes_between_members_as_percent_of_their_mean_size": 19.0}}}, {"quantity": "the adsorption energy, in eV", "methods_and_checks": ["Plane-wave PAW DFT on slabs in the DFT code, with no zero-point terms. A learned potential proposed the structures, r²SCAN+rVV10 converged them, and any other method is a single point on those. This sort of step missed our check against measurements. Against 3 measured activation energies of hydrides' and HCl's sticking on Si(001) and Ge(001), with zero-point terms added and the lowest of our mechanisms for each, r²SCAN+rVV10 was off by 0.33 eV on average (98% of their mean size), and too low in each. On the same structures the error was 0.26 eV (77%) in HSE06-D3(BJ), 0.21 eV (62%) in rev-vdW-DF2, 0.19 eV (57%) in RPBE. An apparent activation energy of sticking is only a rough measure of the saddle's energy from the gas. RPBE has no dispersion term, so can put a state that dispersion binds, as it does a large adsorbed molecule, far too high. The methods' agreement is therefore also counted without it. A value “on a cluster” is a hybrid's on the slab, corrected to the named method on a cluster that is cut from it, and so isn't independent of that hybrid's."], "members": [{"member": "(001)-2×1, at the two atoms of one dimer (bare Ge and bare Ge)", "r²SCAN+rVV10": -0.3, "HSE06-D3(BJ)": -0.31, "rev-vdW-DF2": -0.22, "RPBE": 0.24, "ωB97M-V on a cluster": -0.3}, {"member": "(110), at two bonded surface atoms (bare Ge and bare Ge)", "note": "Its own record lists a doubt.", "r²SCAN+rVV10": -0.24, "HSE06-D3(BJ)": -0.28, "rev-vdW-DF2": -0.18, "RPBE": 0.19, "ωB97M-V on a cluster": -0.28}], "agreement": {"margin": 0.03, "all methods but RPBE and ωB97M-V on a cluster": {"on_each_member's_sign": {"agree": 2, "disagree": 0}, "on_each_pair's_order": {"agree": 0, "disagree": 0, "too_close_to_tell": 1}}, "all methods": {"on_each_member's_sign": {"agree": 0, "disagree": 2}, "on_each_pair's_order": {"agree": 0, "disagree": 1}}, "HSE06-D3(BJ) against r²SCAN+rVV10": {"on_each_member's_sign": {"agree": 2, "disagree": 0}, "on_each_pair's_order": {"agree": 0, "disagree": 0, "too_close_to_tell": 1}, "mean_difference": -0.025, "mean_absolute_difference_as_percent_of_the_mean_size": 9.3, "mean_absolute_difference_in_changes_between_members_as_percent_of_their_mean_size": 50.0}, "rev-vdW-DF2 against r²SCAN+rVV10": {"on_each_member's_sign": {"agree": 2, "disagree": 0}, "on_each_pair's_order": {"agree": 1, "disagree": 0}, "mean_difference": 0.07, "mean_absolute_difference_as_percent_of_the_mean_size": 25.9, "mean_absolute_difference_in_changes_between_members_as_percent_of_their_mean_size": 33.3}, "RPBE against r²SCAN+rVV10": {"on_each_member's_sign": {"agree": 0, "disagree": 2}, "on_each_pair's_order": {"agree": 0, "disagree": 1}, "mean_difference": 0.485, "mean_absolute_difference_as_percent_of_the_mean_size": 179.6, "mean_absolute_difference_in_changes_between_members_as_percent_of_their_mean_size": 183.3}, "ωB97M-V on a cluster against r²SCAN+rVV10": {"on_each_member's_sign": {"agree": 2, "disagree": 0}, "on_each_pair's_order": {"agree": 0, "disagree": 0, "too_close_to_tell": 1}, "mean_difference": -0.02, "mean_absolute_difference_as_percent_of_the_mean_size": 7.4, "mean_absolute_difference_in_changes_between_members_as_percent_of_their_mean_size": 66.7}}}, {"quantity": "the reaction energy, in eV", "methods_and_checks": ["Plane-wave PAW DFT on slabs in the DFT code, with no zero-point terms. A learned potential proposed the structures, r²SCAN+rVV10 converged them, and any other method is a single point on those. This sort of step missed our check against measurements. Against 3 measured activation energies of hydrides' and HCl's sticking on Si(001) and Ge(001), with zero-point terms added and the lowest of our mechanisms for each, r²SCAN+rVV10 was off by 0.33 eV on average (98% of their mean size), and too low in each. On the same structures the error was 0.26 eV (77%) in HSE06-D3(BJ), 0.21 eV (62%) in rev-vdW-DF2, 0.19 eV (57%) in RPBE. An apparent activation energy of sticking is only a rough measure of the saddle's energy from the gas. RPBE has no dispersion term, so can put a state that dispersion binds, as it does a large adsorbed molecule, far too high. The methods' agreement is therefore also counted without it. A value “on a cluster” is a hybrid's on the slab, corrected to the named method on a cluster that is cut from it, and so isn't independent of that hybrid's."], "members": [{"member": "(001)-2×1, at the two atoms of one dimer (bare Ge and bare Ge)", "r²SCAN+rVV10": -0.64, "HSE06-D3(BJ)": -0.72, "rev-vdW-DF2": -0.38, "RPBE": -0.09, "ωB97M-V on a cluster": -0.71}, {"member": "(110), at two bonded surface atoms (bare Ge and bare Ge)", "note": "Its own record lists a doubt.", "r²SCAN+rVV10": -0.57, "HSE06-D3(BJ)": -0.63, "rev-vdW-DF2": -0.27, "RPBE": 0.17, "ωB97M-V on a cluster": -0.61}], "agreement": {"margin": 0.03, "all methods but RPBE and ωB97M-V on a cluster": {"on_each_member's_sign": {"agree": 2, "disagree": 0}, "on_each_pair's_order": {"agree": 1, "disagree": 0}}, "all methods": {"on_each_member's_sign": {"agree": 1, "disagree": 1}, "on_each_pair's_order": {"agree": 1, "disagree": 0}}, "HSE06-D3(BJ) against r²SCAN+rVV10": {"on_each_member's_sign": {"agree": 2, "disagree": 0}, "on_each_pair's_order": {"agree": 1, "disagree": 0}, "mean_difference": -0.07, "mean_absolute_difference_as_percent_of_the_mean_size": 11.6, "mean_absolute_difference_in_changes_between_members_as_percent_of_their_mean_size": 28.6}, "rev-vdW-DF2 against r²SCAN+rVV10": {"on_each_member's_sign": {"agree": 2, "disagree": 0}, "on_each_pair's_order": {"agree": 1, "disagree": 0}, "mean_difference": 0.28, "mean_absolute_difference_as_percent_of_the_mean_size": 46.3, "mean_absolute_difference_in_changes_between_members_as_percent_of_their_mean_size": 57.1}, "RPBE against r²SCAN+rVV10": {"on_each_member's_sign": {"agree": 1, "disagree": 1}, "on_each_pair's_order": {"agree": 1, "disagree": 0}, "mean_difference": 0.645, "mean_absolute_difference_as_percent_of_the_mean_size": 106.6, "mean_absolute_difference_in_changes_between_members_as_percent_of_their_mean_size": 271.4}, "ωB97M-V on a cluster against r²SCAN+rVV10": {"on_each_member's_sign": {"agree": 2, "disagree": 0}, "on_each_pair's_order": {"agree": 1, "disagree": 0}, "mean_difference": -0.055, "mean_absolute_difference_as_percent_of_the_mean_size": 9.1, "mean_absolute_difference_in_changes_between_members_as_percent_of_their_mean_size": 42.9}}}]}